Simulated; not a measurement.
{"formula": "AgAlSiO4", "space_group": "I-4", "property": "effective masses", "method": {"name": "r²SCAN without spin–orbit coupling or phonons, as the bare bands' conductivity masses, averaged over each edge's carriers at 300 K", "program": "The DFT code and BoltzTraP2 26.3.1", "known_error": "We have no test on bands as narrow as its holes', whose masses depend strongly on the functional, and whose real carriers often hop as small polarons, while in our tests the electrons' masses of 12 semiconductors were 8% off HSE06's."}, "notes": ["A carrier's mass is the harmonic mean over directions.", "The distance to the next band is the least at one k-point, among the states within 0.1 eV of the edge.", "Coordinates of k are in the reciprocal axes of the conventional cell.", "The remaining notes are on the crystal's structure and ground state.", "r²SCAN puts Cu's and Ag's filled d levels too high, so such a compound's gap is typically 0.8 to 1.5 eV too narrow, and can close."], "structure": {"cell": {"a": 4.991, "c": 7.614}, "sites": [["Ag", "2a", 0, 0, 0], ["Al", "2b", 0, 0, 0.5], ["Si", "2c", 0, 0.5, 0.25], ["O", "8g", 0.1246, 0.2633, 0.3716]], "relaxed_in": "r²SCAN", "starting_structure": "a calculated one from the Alexandria database"}, "values": {"electron_mass_mₑ": 0.47, "electron_masses_by_direction_mₑ": {"in the ab plane": 0.47, "along c": 0.49}, "electron_density_of_states_mass_mₑ": 0.47, "effective_density_of_conduction_states_at_300_K_per_cm3": 8e+18, "conduction_bottom_at": "Γ", "distance_to_the_next_conduction_band_eV": 4.6, "hole_mass_mₑ": 6.2, "hole_masses_by_direction_mₑ": {"in the ab plane": 4.9, "along c": 13}, "hole_density_of_states_mass_mₑ": 17, "effective_density_of_valence_states_at_300_K_per_cm3": 1.8e+21, "valence_top_at": "near k = (0.1, 0.68, 0)", "distance_to_the_next_valence_band_eV": 0.47}, "ground_state": {"method": "r²SCAN", "program": "dft", "energy_above_hull_meV_per_atom": 30, "magnetic_order": "none"}, "run_times": {"this_property": ["r²SCAN single point with band energies, 7 runs (7 atoms, 5×5×5 k-mesh): from 7 s (bands at 1 k-point) to 28 s (bands at 320 k-points) on 4 vCPUs (AMD EPYC), summing to 1.9 min.", "BoltzTraP2, band interpolation and Boltzmann transport (7 atoms, 2 bands, 419 irreducible k-points): 25 s on 4 vCPUs (Intel Xeon).", "Together these used 9.1 vCPU-minutes."]}}